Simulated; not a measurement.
{"fragment": "Hf(CH3O)", "formula": "HfCH3O", "face": "HfSi(210)", "about": "Part of a network of reactions for the thermal atomic layer deposition of HfSi on itself. The slab was cut from the crystal at rev-vdW-DF2's lattice (a = 6.878, b = 3.778, c = 5.234 Å), and is 6.0 Å thick, with its lowest 42% of atoms held and Si outermost. In rev-vdW-DF2 it had the lowest surface energy of 39 endings of 9 low-index faces that aren't polar, each in its smallest cell, at chemical potentials midway between those of the film's equilibria with its two neighbouring solids. In rev-vdW-DF2's tests of this slab with Cl, CO and an adatom, a finer k-mesh than the energies' moved an energy of adsorption by up to 0.004 eV (0.2%), a wider cell (where the site was the same) by 0.009 eV (0.5%), and more held layers by 0.07 eV (4.1%), where the percentages are of those energies' mean size.", "method": "Plane-wave PAW DFT. rev-vdW-DF2 made the structures and vibrations, from starts that learned potentials proposed, and r²SCAN+rVV10, optB88-vdW and RPBE are single points on those structures. optB88-vdW is close kin to rev-vdW-DF2, so their agreement shows little, and RPBE has no dispersion, so it binds large fragments too weakly. A star marks what is adsorbed. Each fragment is alone in its cell on a clean face, where a film that grows is crowded and rough. Energies are electronic, with no zero-point energy unless they say so. The slab is Hf24Si24, with its lowest 20 atoms held, in a cell of 1.07 nm² by 25 Å, with a dipole correction. Its k-mesh is 2×2 shifted for structures and 3×3 for energies, which are extrapolated from a Gaussian smearing of 0.2 eV. Each energy had a search for lower electronic states. rev-vdW-DF2's also tested for a magnet, and the other methods have spin only where it found one. Free molecules and solids were relaxed in rev-vdW-DF2 too, in cells and meshes of their own, and each method has one cutoff for them and the slab. Atoms count as bonded within 1.22 times the sum of their covalent radii plus 0.1 Å, and hollows of different stacking aren't told apart. Wavenumbers are with the slab held still, so by the reduced mass the stretch of a bond to one of its atoms is too low, by up to about half where that atom is much the lighter.", "search": "The learned potential PET-MAD relaxed 112 starts, which were made by docking it at random sites. It then tried 64 changes to the lowest. Another learned potential relaxed 144 more starts. DFT relaxed 5 of the proposed structures.", "known_errors": ["Against 9 binding energies of H, O and small molecules on Ru, Rh and Ir, derived from measurements, the mean absolute error was 0.33 eV (29% of the mean size) in rev-vdW-DF2, 0.49 (43%) in r²SCAN+rVV10, 0.33 (29%) in optB88-vdW and 0.29 (25%) in RPBE. In rev-vdW-DF2, all of them were too strong. RPBE's error is mostly that of NH₃ and two alkanes, which it binds too weakly or not at all. In rev-vdW-DF2, 7 differences between them of over 0.2 eV (0.61 on average) were 25% off, and 100% had the right sign. So rev-vdW-DF2 missed our pass mark (0.2 eV and 25%, with differences under 50% off and 85% right in sign). Trends between faces are barely tested. No measured case had a halogen, a precursor or a large ligand, or was on Mo or a compound.", "In all 26 whole reactions that were checked against tabulated enthalpies (of metal halides, carbonyls and RuO₄), all four methods put the way from the gaseous precursor to the film too far uphill, by a mean 1.6 to 1.9 eV a molecule (47% to 57% of the mean size). Their spread doesn't show this error, and how it's shared among the steps is unknown.", "A random 75 early fragments were searched again, about three times as hard and from another seed. In rev-vdW-DF2 that found a state over 0.1 eV lower (3% of a mean formation energy) in 6 of them, by at most 0.8 eV. The larger ones among them had had about 50 to 65 starts on PET-MAD, where later ones have 112."], "formation_energy_eV": {"reaction": "Hf(solid) + CH4(g) + H2O(g) → Hf(CH3O)* + 1.5 H2(g)", "rev-vdW-DF2": 0.11, "r²SCAN+rVV10": 0.28, "optB88-vdW": 0.02, "RPBE": 0.83, "range": "0.81 eV, 261% of their mean size (0.26 eV without RPBE)", "signs": "too near zero to tell"}, "in_rev-vdW-DF2": {"bonded": "Hf to 4 Hf and 2 Si; O to 1 Hf", "bonds_to_the_slab_Å": {"Hf1–Si(s)": [2.5, 2.83], "Hf1–Hf(s)": [3.06, 3.13, 3.16, 3.79], "O6–Hf(s)": [2.22]}, "own_bonds_Å": {"C2–H3": 1.1, "C2–H4": 1.1, "C2–H5": 1.1, "Hf1–O6": 2.05, "C2–O6": 1.43}, "bader_charge_e": 0.28, "bader_charges_e": {"Hf1": 0.98, "C2": 0.47, "H3": 0.03, "H4": -0.01, "H5": 0.03, "O6": -1.22}, "work_function_eV": {"clean": 4.4, "with_it": 3.49}, "d_band_centre_of_the_bonded_atoms_when_clean_eV": 1.42, "largest_move_of_a_slab_atom_Å": 0.4, "wavenumbers_cm-1": "54 64 87 105 141 145 188 257 408 997 1125 1148 1414 1428 1445 2905 2972 2994", "poses_and_their_eV_above_it_on_the_structures_mesh": [["Hf to 4 Hf and 2 Si; O to 1 Hf", 0.0], ["Hf to 3 Hf and 2 Si", 0.04], ["Hf to 3 Hf and 2 Si", 0.05]], "structure_Å": "Hf1 0.00 0.00 1.36; C2 -1.59 2.30 2.97; H3 -2.65 2.36 2.69; H4 -1.47 1.63 3.84; H5 -1.22 3.30 3.23; O6 -0.83 1.81 1.85; Si(s) -0.41 -0.10 -1.10; Hf(s) -3.07 -0.08 -0.86; Hf(s) 2.01 1.08 -0.82; Hf(s) -0.91 2.41 -0.28; Hf(s) 1.43 -2.12 -0.44; Si(s) -1.27 -2.19 0.11"}, "run_times": ["a search for a fragment's poses with the learned potential PET-MAD (54 atoms): 327 s on 16 vCPUs (AMD EPYC).", "relaxations with a learned potential, and not DFT (54 atoms): 50 s on one shared H100.", "rev-vdW-DF2 relaxation of a slab, 6 runs (48 to 54 atoms): 69 to 492 s each on 16 vCPUs (AMD EPYC, Intel Xeon).", "rev-vdW-DF2 single point on a slab, with a search for lower electronic states, 4 runs (48 to 54 atoms): 46 to 477 s each on 16 vCPUs (AMD EPYC, Intel Xeon).", "r²SCAN+rVV10 single point on a slab, with a search for lower electronic states, 2 runs (48 to 54 atoms): 94 to 162 s each on 16 vCPUs (AMD EPYC).", "optB88-vdW single point on a slab, with a search for lower electronic states, 2 runs (48 to 54 atoms): 55 to 105 s each on 16 vCPUs (Intel Xeon).", "RPBE single point on a slab, with a search for lower electronic states, 2 runs (48 to 54 atoms): 33 to 71 s each on 16 vCPUs (AMD EPYC, Intel Xeon).", "rev-vdW-DF2 force constants of an adsorbate by finite differences in the DFT code (54 atoms): 896 s on 16 vCPUs (Intel Xeon)."]}